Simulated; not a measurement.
{"formula": "V4Mn2Zn3C3", "space_group": "C2/c", "property": "magnetic ground state among collinear orders", "method": {"name": "r²SCAN", "program": "dft", "known_error": "On metals of V to Ni other than oxides and halides in our tests, it told rightly whether a magnet has a net moment or is an antiferromagnet in 82 of 96, made strong magnets' net moments 14% too large on average, and gave moments to 13 of 22 that have no magnetic order. Its competing phases and elements may have used any of our builds. Put on one zero, their energies agreed within 0.13 meV per atom in nine of ten, but about one magnetic run in fifty ended in another state."}, "notes": ["The moments are spins alone, and a site's is that within a sphere whose radius is about 0.4 of its atom's shortest bond.", "A label such as V1 counts that element's sites, in the structure's order.", "Moments that are too large can reverse the polarisation's sign, as they do in iron.", "In our tests r²SCAN made most magnetic metals' net moments too large, a few by over half. A weak moment can be several times too large, and even a large one may not be real."], "caution": "Some of these results are doubtful; see the notes after them.", "values": {"magnetic_order": "ferromagnetic", "kind_of_order_is_decided_in_this_method": false, "net_moment_μB_per_formula_unit": 5.0, "magnetisation_T": 0.41, "site_moments_μB": {"V1": -0.07, "V2": -0.05, "Mn": 2.69, "Zn1": -0.05, "Zn2": -0.04, "C1": -0.05, "C2": -0.06}, "spin_polarisation_at_fermi_level_percent": -11, "list_of_orders": [{"order": "parallel spins", "energy_meV_per_magnetic_atom": 0}, {"order": "spins opposed in none of the Mn–Mn pairs at 2.80 Å, none at 4.05 Å and all at 4.23 Å", "energy_meV_per_magnetic_atom": 27}, {"order": "spins opposed in none of the Mn–Mn pairs at 2.80 Å, half at 4.05 Å and all at 4.23 Å", "energy_meV_per_magnetic_atom": 61}, {"order": "spins opposed in all of the Mn–Mn pairs at 2.80 Å, none at 4.05 Å and none at 4.23 Å", "energy_meV_per_magnetic_atom": 65}]}, "structure": {"cell": {"a": 8.677, "b": 4.991, "c": 13.304, "beta": 102.59}, "sites": [["V", "8f", 0.1114, 0.0879, 0.0838], ["V", "8f", 0.224, 0.0814, 0.4162], ["Mn", "8f", 0.0528, 0.4175, 0.9128], ["Zn", "4e", 0, 0.9126, 0.25], ["Zn", "8f", 0.1639, 0.4197, 0.2506], ["C", "4c", 0.25, 0.25, 0], ["C", "8f", 0.0845, 0.2466, 0.5001]], "relaxed_in": "r²SCAN", "starting_structure": "a calculated one from the Open Quantum Materials Database"}, "ground_state": {"method": "r²SCAN", "program": "dft", "energy_above_hull_meV_per_atom": 120}, "notes_on_the_results": {"notes": ["By their coarse meshes of k-points, the list's energies can be several meV off.", "The polarisation is averaged over about 0.1 eV, and is negative since it favours the minority spin.", "The magnetic order is undecided, since the lowest states are too close to rank with confidence. One of them has opposed spins and no net moment, and the values are for another.", "This is the lowest state found from 16 collinear starts. The list's distances and energies, per Mn, are from rougher runs with fewer k-points, on the structure relaxed from parallel spins. With the two compared states relaxed and with the full k-points, the best other state lies 1.2 meV per Mn higher. The list leaves out further states, from +73 up.", "The best other state, which lay at +27 meV per Mn in the rougher runs, has relaxed into a structure that differs from the ground state's by a strain of up to 0.5% and shifts of up to 0.17 Å. A start with parallel spins that is relaxed from there reaches no clearly lower form."]}}